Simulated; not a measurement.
{"formula": "Ba2HI2Cl", "space_group": "P-4m2", "property": "band gap", "method": {"name": "HSE06, without phonons or spin–orbit coupling, but for the values that name the coupling", "program": "dft", "known_error": "In our tests on 150 semiconductors to which it gave 1 to 4 eV, HSE06 missed the measured gap by 0.3 eV on average, and was up to about 1 eV too narrow in ionic ones."}, "notes": ["The change that spin–orbit coupling makes to the gap is from HSE06 made self-consistent with it.", "In our tests on 16 gaps under 4 eV, HSE06 with the coupling was 0.2 eV narrower than measured on average, and it can be 1 eV narrower in an ionic crystal."], "structure": {"cell": {"a": 4.833, "c": 8.392}, "sites": [["Ba", "2g", 0, 0.5, 0.2082], ["H", "1a", 0, 0, 0], ["I", "2g", 0, 0.5, 0.643], ["Cl", "1b", 0.5, 0.5, 0]], "relaxed_in": "r²SCAN+rVV10", "starting_structure": "a calculated one from the Open Quantum Materials Database"}, "values": {"band_gap_eV": 3.94, "gap_type": "direct", "valence_top_at": "Z", "conduction_bottom_at": "Z", "least_direct_gap_eV": 3.94, "band_gap_with_spin_orbit_eV": 3.86, "least_direct_gap_with_spin_orbit_eV": 3.86}, "ground_state": {"method": "r²SCAN+rVV10", "program": "dft", "energy_above_hull_meV_per_atom": 59, "band_gap_eV": 3.4, "band_gap_with_spin_orbit_eV": 3.34, "magnetic_order": "none"}, "run_times": {"this_property": ["HSE06 single point (6 atoms, 32 k-points): 11 s on 16 vCPUs (Intel Xeon).", "HSE06 single point with band energies (6 atoms, 18 k-points, bands at 1 k-point): 3 s on 16 vCPUs (AMD EPYC).", "HSE06+SOC single point with band energies (6 atoms, 18 k-points, bands at 1 k-point): 44 s on 16 vCPUs (Intel Xeon).", "Together these used 15 vCPU-minutes."]}}